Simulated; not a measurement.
{"formula": "Zr2CuAl8", "space_group": "P4/mmm", "property": "Bader charges", "method": {"name": "r²SCAN, with Bader's analysis of the density", "program": "our DFT code", "known_error": "In our tests on over 100 crystals, our DFT code's and VASP's mean charges of an element differed by 0.01 e in the median, and by about 0.3 e at most, in perchlorates, where our DFT code's match a calculation with all the electrons."}, "notes": ["Sites are numbered by element in the order of the structure's list, and are given only where an element's atoms differ by 0.05 e or more.", "A Bader charge is not an oxidation state: in a salt it's usually smaller, and in an alloy it also counts how the atoms share the space.", "Our own script averages the atoms' charges, and gives any maximum of the density on a bond between two like atoms of a non-metal or metalloid to those atoms.", "Electrons between the atoms, as in an electride, count as an atom's unless the density has a maximum there."], "structure": {"cell": {"a": 4.112, "c": 10.891}, "sites": [["Zr", "2g", 0, 0, 0.3185], ["Cu", "1a", 0, 0, 0], ["Al", "2e", 0, 0.5, 0.5], ["Al", "2h", 0.5, 0.5, 0.3048], ["Al", "4i", 0, 0.5, 0.1261]], "relaxed_in": "r²SCAN", "starting_structure": "a calculated one from the Alexandria database"}, "values": {"mean_charges_e": {"Zr": 0.85, "Cu": -2.89, "Al": 0.15}, "charges_of_unlike_sites_e": {"Al1": -0.3, "Al2": -0.23, "Al3": 0.56}, "mean_basin_volumes_Å3": {"Zr": 16.4, "Cu": 26.0, "Al": 15.7}}, "ground_state": {"method": "r²SCAN", "program": "our DFT code", "energy_above_hull_meV_per_atom": 60, "magnetic_order": "none"}, "run_times": {"this_property": ["Our DFT code, r²SCAN single point with Bader charges (11 atoms, 486 k-points): 27 s on 4 vCPUs (AMD EPYC)."]}}